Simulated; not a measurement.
{"title": "Diffusion of Ge through HfN, by N vacancies", "series": ["Ge in conducting nitrides, on a non-metal's site", "Guests in HfN, on the N site"], "method": "Plane-wave PAW DFT in our DFT code, in a neutral periodic cell of the ideal crystal, of fixed size, at 0 K, with no zero-point energy or spin–orbit coupling. The learned potential PET-OMat-S 1.0 proposed starting structures, and gives none of the values. r²SCAN relaxed them with quicker settings: a 2×2×2 k-mesh, a smearing of 0.2 eV, coarser grids, larger cores for a host's late metals, and plane waves that fade out around 390 eV. r²SCAN's energies are single points at those structures, on a 6×6×6 mesh (interpolated from a coarser one) with that cutoff at 510 eV and a search for lower electronic and magnetic states, and are extrapolated from a smearing of 0.1 eV to none. PBEsol, RPBE and optB86b-vdW gave single points on the coarse mesh, with spin only where r²SCAN has moments and with those structures stretched to each one's own lattice, and take r²SCAN's correction for the mesh.", "search": "The potential found 5 forms and tried 35 paths between them. r²SCAN then made 6 relaxations, screened the saddles that could matter by single points, and made 5 climbing-image elastic bands, from bent starts. No saddle's vibrations were calculated. The search allows one vacancy, within 5.8 Å of the guest, and at most one host atom on a wrong site, so it leaves out clusters of vacancies. This is diffusion through the perfect lattice, while in a real film grain boundaries are often much faster.", "definitions": "The migration barrier is the highest saddle of the lowest path found on which the guest can travel without end, over the defect's lowest form. The pair has to travel as a whole, so the vacancy must also get round the guest, or leave it and come back. A binding energy is positive where the two attract. The activation energies are the highest saddle over the lone guest on its site, with and without the cost of making the vacancy, and hold at low temperature while few guests are paired. But where a vacancy costs less than the binding energy, most guests on these sites are paired in equilibrium, so the one with equilibrium vacancies counts from the pair, and equals the migration barrier. Clusters aren't allowed for. A guest that prefers another sort of site has to pay that difference too. A removed host atom goes to a reservoir at either of two limits. Each is where the host meets that pure element (hexagonal close-packed Hf; N₂ gas) or, if that comes first, where the other element's vacancies cost nothing. Each method has its own limits, which are named as in r²SCAN. These are outer bounds, which ignore antisites, the host's other compounds and any that the guest would form. A relaxation volume is by how much the defect would swell a free crystal, and directions are on the conventional cell's three axes.", "known_errors": "Against measurements, the main method's activation energies with equilibrium vacancies, taken at a pure element's chemical potential or midway between the two and not at these records' narrower limits, were 51% off on average (2.25 eV, and at worst 101% too high, for Mo in MoSi₂) for 10 cases in TiC, ZrC, NbC, NiAl, MoSi₂, TiSi₂, CoSi₂ and TiN, and 9 were too high. That misses our mark for the values. The other functionals erred alike. The cell's size and the search's limits explain a part. The rest, which wasn't tested, is probably that real samples are off stoichiometry, and diffuse by clusters of defects or along boundaries. So diffusion in a real film may be many decades faster. The barrier wasn't checked apart from the other terms. In tests, a final mesh 1.6 times as dense moved 9 barriers by 0.01 eV on average (0.4% of their size, and 0.03 eV at most), and 21 vacancies' formation energies by 0.03 eV on average (1.4% of their size, and 0.13 eV at most). Cells of twice the size moved 14 barriers by 0.09 eV on average (3.0% of their size, and 0.39 eV at most), and 12 vacancies' formation energies by 0.07 eV on average (2.3% of their size, and 0.29 eV at most). VASP in our DFT code's place moved 7 barriers by 0.01 eV on average (0.3% of their size, and 0.02 eV at most), and 4 vacancies' formation energies by 0.01 eV on average (0.3% of their size, and 0.02 eV at most). The search can miss a lower path or form. Of 53 routes that a test searched again, twice as hard and with other potentials, 4 ended with a saddle or a resting form over 0.1 eV lower, and 2 with one that much higher, by up to 23% of the barrier. Binding energies are less sure in proportion. The denser mesh moved 7 of them by 0.03 eV on average (9% of their size, and 0.06 eV at most), and the larger cells moved 10 by 0.04 eV (10%, and 0.14 eV at most).", "host": {"name": "HfN", "structure": "rock salt", "space_group": "Fm-3m (225)", "r²SCAN lattice constants, Å": [4.526, 4.526, 4.526], "r²SCAN bulk modulus, GPa": 282, "supercell": "128 sites, at least 12.8 Å from their images", "formation energy, eV per atom": {"r²SCAN": -1.88, "PBEsol": -1.88, "RPBE": -1.46, "optB86b-vdW": -1.88}, "r²SCAN mean Bader charges, e": {"Hf": 2.02, "N": -2.02}, "r²SCAN chemical potentials, in eV from the pure elements'": {"Hf-rich (where N vacancies cost nothing)": {"Hf": -0.43, "N": -3.33}, "N-rich (where Hf vacancies cost nothing)": {"Hf": -1.31, "N": -2.44}}}, "values": {"migration barrier, eV": {"r²SCAN": 3.59, "PBEsol": 3.69, "RPBE": 3.41, "optB86b-vdW": 3.62}, "vacancy's formation energy, eV": {"against pure N": {"r²SCAN": 3.33, "PBEsol": 3.4, "RPBE": 2.54, "optB86b-vdW": 3.44}, "Hf-rich (where N vacancies cost nothing)": {"r²SCAN": 0.0, "PBEsol": 0.0, "RPBE": 0.0, "optB86b-vdW": 0.0}, "N-rich (where Hf vacancies cost nothing)": {"r²SCAN": 0.89, "PBEsol": 1.9, "RPBE": 0.77, "optB86b-vdW": 1.66}}, "activation energy with equilibrium vacancies, eV": {"Hf-rich (where N vacancies cost nothing)": {"r²SCAN": 3.59, "PBEsol": 3.69, "RPBE": 3.41, "optB86b-vdW": 3.62}, "N-rich (where Hf vacancies cost nothing)": {"r²SCAN": 4.26, "PBEsol": 5.38, "RPBE": 3.99, "optB86b-vdW": 5.07}}, "binding energy of the lowest pair, eV": {"r²SCAN": 0.21, "PBEsol": 0.2, "RPBE": 0.19, "optB86b-vdW": 0.21}, "activation energy at a fixed concentration of vacancies, eV": {"r²SCAN": 3.38, "PBEsol": 3.49, "RPBE": 3.23, "optB86b-vdW": 3.41}, "r²SCAN binding energy of a pair 5.54 Å apart, partly with the quicker settings, eV": 0.02, "the path's highest hop that moves the guest": {"in which": "the guest moves 3.07 Å", "its top over the lowest pair, eV": {"r²SCAN": 3.59, "PBEsol": 3.69, "RPBE": 3.41, "optB86b-vdW": 3.62}}, "directions": "That barrier is for travel in all three dimensions.", "agreement": "r²SCAN, PBEsol, RPBE and optB86b-vdW put the migration barrier from 3.41 to 3.69 eV, a spread of 8% of r²SCAN's value."}, "rates": {"about": "Each is log₁₀ of a rate in s⁻¹, as ν exp(−E/kT) with that functional's energy. ν is 5 THz, the frequency in a sine-shaped well of the limiting hop's r²SCAN height, length and mass. That leaves out the entropy and the number of equivalent hops, which can add two or more decades, and an error of 0.1 eV is 0.75 decades at 400 °C.", "one pair's passages over the highest saddle": {"100 °C": {"r²SCAN": -35.7, "PBEsol": -37.1, "RPBE": -33.4, "optB86b-vdW": -36.2}, "400 °C": {"r²SCAN": -14.1, "PBEsol": -14.9, "RPBE": -12.9, "optB86b-vdW": -14.4}, "800 °C": {"r²SCAN": -4.1, "PBEsol": -4.6, "RPBE": -3.3, "optB86b-vdW": -4.3}}}, "the lowest form, in r²SCAN": {"form": "The guest is on a site of N, 0.05 Å from its centre. Empty site: N (4.5 Å from the guest).", "guest's nearest atoms' distances, Å": {"Hf": [2.43, 2.43, 2.43, 2.43, 2.44, 2.46]}, "guest's Bader charge, e": -1.77, "guest's Bader volume, Å³": 18.7, "guest's moment, μB": 0.0, "relaxation volume, Å³": 14.6, "atoms around the guest (x y z from it, Å)": "Hf -0.03 0.00 2.43; Hf -0.03 2.43 0.00; Hf -0.03 0.00 -2.43; Hf -0.03 -2.43 0.00; Hf 2.44 0.00 0.00; Hf -2.46 0.00 0.00; N 2.24 0.00 -2.31; N 2.24 -2.31 0.00; N 2.24 2.31 0.00; N 2.24 0.00 2.31; N -0.04 -2.29 -2.29; N -0.04 2.30 2.30; N -0.04 2.29 -2.30; N -0.04 -2.30 2.29; N -2.33 0.00 -2.30; N -2.33 -2.30 0.00; N -2.33 0.00 2.30; N -2.33 2.30 0.00"}, "the highest saddle, in r²SCAN": {"on a hop in which": "the guest moves 3.07 Å", "guest's nearest atoms' distances, Å": {"Hf": [2.24, 2.24, 2.67, 2.68, 2.68, 2.68]}, "guest's Bader charge, e": -1.51, "guest's Bader volume, Å³": 19.0, "guest's moment, μB": 0.0, "relaxation volume, Å³": 18.5, "atoms around the guest (x y z from it, Å)": "Hf 0.00 -1.59 1.59; Hf 0.00 1.59 -1.59; Hf -2.17 -1.10 -1.10; Hf 2.18 1.10 1.10; Hf -2.18 1.09 1.09; Hf 2.18 -1.09 -1.09; N -2.35 1.23 -1.23; N -2.35 -1.23 1.23; N 2.35 -1.23 1.23; N 2.35 1.23 -1.23"}, "path": {"about": "Energies here are r²SCAN's with the quicker settings, over form A, which is the lowest with the final ones. These hops can be repeated without end, and each round advances the guest by 1.6 Å along [0 1 -1] on average.", "forms": {"A": {"energy, eV": 0.0, "form": "The guest is on a site of N, 0.05 Å from its centre. Empty site: N (4.5 Å from the guest)."}, "B": {"energy, eV": 0.19, "form": "The guest is on a site of N, 0.01 Å from its centre. Empty site: N (5.5 Å from the guest)."}, "C": {"energy, eV": 3.16, "form": "The guest is on a site of N, 0.08 Å from its centre. Empty or shared sites: N (3.1 Å from the guest), N (5.5 Å from the guest). An atom of N (3.8 Å from the guest) lies off the sites, 1.95 Å from an atom of Hf."}, "D": {"energy, eV": 0.16, "form": "The guest is on a site of N, 0.06 Å from its centre. Empty site: N (3.1 Å from the guest)."}}, "hops": [{"from": "A", "to": "B", "in which": "an atom of N moves 3.26 Å", "top, eV": 3.16}, {"from": "B", "to": "C", "in which": "an atom of N moves 1.85 Å", "top, eV": 3.47}, {"from": "C", "to": "D", "in which": "an atom of N moves 1.79 Å", "top, eV": 3.35}, {"from": "D", "to": "D", "in which": "the guest moves 3.07 Å", "top, eV": 3.66}, {"from": "D", "to": "C", "in which": "an atom of N moves 1.79 Å", "top, eV": 3.35}, {"from": "C", "to": "B", "in which": "an atom of N moves 1.85 Å", "top, eV": 3.47}, {"from": "B", "to": "A", "in which": "an atom of N moves 3.26 Å", "top, eV": 3.16}]}, "run_times": ["r²SCAN relaxation of the perfect supercell, in our DFT code (128 atoms): 129 s on 16 vCPUs (AMD EPYC).", "r²SCAN single points at the full cutoff, on the fine mesh with a search for lower electronic states, and on the coarse mesh, in our DFT code, 5 runs (127 to 128 atoms): 49 to 75 s each on one H100.", "single points in PBEsol, RPBE, optB86b-vdW, in our DFT code, 4 runs (127 to 128 atoms): 206 to 3,421 s each on 8 vCPUs (AMD EPYC, Intel Xeon).", "relaxations of a reference crystal or molecule in each functional, in our DFT code, 8 runs (2 to 8 atoms): 8 to 22 s each on 8 vCPUs (AMD EPYC).", "a search for forms and paths with the learned potential PET-OMat-S 1.0, which only proposes structures (127 atoms): 913 s on 8 vCPUs (AMD EPYC).", "a stretch of the search for the lowest path, which is many r²SCAN relaxations and elastic bands, in our DFT code, 3 runs (127 atoms): 3 to 4,780 s each on 16 vCPUs (Intel Xeon).", "r²SCAN single points at the full cutoff, on the fine mesh with a search for lower electronic states, and on the coarse mesh, in our DFT code (127 atoms): 989 s on 32 vCPUs (AMD EPYC).", "a search for single sites' forms with the learned potential PET-OMat-S 1.0, which only proposes structures, 2 runs (127 to 128 atoms): 116 to 258 s each on 4 vCPUs (AMD EPYC, Intel Xeon).", "r²SCAN relaxations of one site, in our DFT code, 2 runs (127 to 128 atoms): 124 to 220 s each on 8 vCPUs (AMD EPYC, Intel Xeon)."]}